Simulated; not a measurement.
{"formula": "RbAlVF6", "space_group": "Imma", "property": "effective masses", "method": {"name": "r²SCAN+U without spin–orbit coupling or phonons, as the bare bands' conductivity masses, averaged over each edge's carriers at 300 K", "program": "The DFT code and BoltzTraP2 26.3.1"}, "notes": ["A carrier's mass is the harmonic mean over directions.", "The distance to the next band is the least at one k-point, among the states within 0.1 eV of the edge.", "The moments are held in their order, which a real crystal may have lost at 300 K. Another order, even of nearly the same energy, can halve or double a heavy mass.", "Values are capped at 50 mₑ. A heavier mass is only rough, and the interpolation's noise can make it far too light.", "These masses can depend strongly on the U, and with the same U two codes differed by a quarter in one of our tests. Real carriers in such a crystal may hop as small polarons, which are left out.", "Coordinates of k are in the reciprocal axes of the conventional cell.", "The remaining notes are on the crystal's structure and ground state.", "In our tests on five chlorides and bromides, the gap in r²SCAN with a U was up to 1.5 eV too narrow. We have tested no fluoride, whose gap may be several eV too narrow.", "r²SCAN+U can choose the wrong magnetic order, or give one to a crystal that really has none."], "caution": "Some of these results are doubtful; see the notes after them.", "values": {"electron_mass_mₑ": 0.55, "electron_masses_by_direction_mₑ": {"along a": 0.54, "along c": 0.56, "along b": 0.56}, "electron_density_of_states_mass_mₑ": 0.55, "effective_density_of_conduction_states_at_300_K_per_cm3": 1e+19, "conduction_bottom_at": "Γ", "distance_to_the_next_conduction_band_of_its_spin_eV": 1.29, "hole_mass_mₑ": "over 50", "hole_masses_by_direction_mₑ": {"along b": "over 50", "along c": "over 50", "along a": "over 50"}, "hole_density_of_states_mass_mₑ": 44, "effective_density_of_valence_states_at_300_K_per_cm3": 7.3e+21, "valence_top_at": "zone-boundary point k = (0, 0, 1)", "distance_to_the_next_valence_band_of_its_spin_eV": 0.03}, "structure": {"cell": {"a": 7.102, "b": 7.259, "c": 9.996}, "sites": [["Rb", "4e", 0, 0.25, 0.6143], ["Al", "4c", 0.25, 0.25, 0.25], ["V", "4a", 0, 0, 0], ["F", "4e", 0, 0.25, 0.2835], ["F", "4e", 0, 0.25, 0.9021], ["F", "16j", 0.2237, 0.075, 0.1249]], "relaxed_in": "r²SCAN+U (U = 1 eV on V)", "starting_structure": "a calculated one from the Alexandria database"}, "ground_state": {"method": "r²SCAN+U", "program": "dft", "energy_above_hull_meV_per_atom": 0, "magnetic_order": "antiferromagnetic"}, "notes_on_the_results": {"notes": ["The valence band comes within 0.02 eV of its top at Γ too.", "Holes, whose edge lies at the zone-boundary point k = (0, 0, 1): 160 mₑ along b, 1500 along c and 2300 along a, with a harmonic mean of 420. Their band comes within 0.02 eV of that edge at Γ, where the gap counts as direct. Their density-of-states mass, with all bands and valleys, is 43.9 mₑ. At the edge's own wavevector, the next band of its spin lies 0.07 eV lower. Among the states within 0.1 eV of the edge, that vertical distance falls to about 0.03 eV."], "on_the_method": {"known_error": "We have no test on magnets or on bands as narrow as its holes', whose masses depend strongly on the functional and the U, and whose real carriers often hop as small polarons."}}, "run_times": {"this_property": ["r²SCAN+U single point with band energies, 6 runs (18 atoms, 144 k-points, spin-polarised): from 15 s (bands at 1 k-point) to 59 s (bands at 320 k-points) on 16 vCPUs (Intel Xeon), summing to 3.8 min.", "BoltzTraP2, band interpolation and Boltzmann transport (18 atoms, 8 bands, 273 irreducible k-points): 6 s on 4 vCPUs (AMD EPYC).", "Together these used 61 vCPU-minutes."]}}